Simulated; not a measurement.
{"material": "anatase TiO₂ with 1 Si for Ti in 16 formula units, stress-free", "wanted": "its permittivity, soft modes and gap, as a capacitor's dielectric", "series": ["anatase TiO₂ with 1 M for Ti in 16 formula units, stress-free: M changes", "anatase TiO₂ with n times 1 Si for Ti, in the lowest arrangement found, stress-free: the share changes", "anatase TiO₂ with n times 1 Si for Ti, with its cations in a quasi-random order, stress-free: the share changes"], "method": "Plane-wave PAW DFT in VASP 6.6.1 (a patched build, r10), at 0 K and without spin, in a neutral periodic cell, Ti₁₅SiO₃₂. It has a cutoff of 600 eV, mostly the GW potentials, a correction for Pulay stress, and 4 k-points, moved a quarter of a step off Γ. The learned potential PET-MAD searched for distortions from 34 shaken starts, and PBEsol relaxed its lowest minimum. Each functional relaxed the atoms and the lattice itself, and went on downhill wherever a vibration at Γ was unstable, alone or with a strain, whose stiffness was taken from the learned potential. So only distortions with this cell's period were tried. Force constants are by central differences: along all 141 directions in PBEsol, and along the soft and polar ones (22 in r²SCAN+rVV10 and 22 in the LDA) in the others, with PBEsol's between the rest. Optical permittivities and Born charges are by perturbation theory, which VASP doesn't have for meta-GGAs. So each permittivity that is labelled r²SCAN+rVV10 has that functional's structure and forces, but PBEsol's optical part and Born charges on that structure. For fields of 1 MV/cm, the atoms are relaxed at fixed strain under the field's forces on their zero-field Born charges, with the symmetry that the field leaves. Gaps are on a finer mesh through Γ. A hybrid's is for the r²SCAN+rVV10 structure, as PBEsol's gap there plus the hybrid's change from it on a coarse mesh. The dielectric-dependent hybrid is PBE0 with its share of exact exchange set to 1 over PBEsol's mean optical permittivity there.", "definitions": "Permittivities are relative and at fixed strain, for one domain with classical ions at 0 K, and have no part from moving walls, hopping defects or carriers. a, b and c are the conventional axes of the ideal anatase structure, as this cell deforms them. Where it shears them, values along a, b and c are along the three perpendicular directions that lie nearest to them. A mean is a third of the trace. A numerical range is for every force constant being 0.1 eV/Å² stiffer or softer, and a permittivity is given as over a value where a direction that carries a dipole is too flat to resolve. The permittivity between two fields is the change in electric displacement over the change in field, each applied to the relaxed cell. An axis's soft mode is the lowest transverse vibration that gives at least a tenth of the ions' permittivity along it, or else the one that gives most. Where several give about a tenth, a slight change in the forces can change which that is. A negative frequency is an imaginary one. A polar distortion is one that allows a polarisation which the ions on their ideal sites wouldn't, and may be only a dopant's off-centring. Shifts are from the nearest ideal sites, less the anions' mean shift. Their polarisation has no part from the electrons, and includes that of the atoms that move around a dopant or vacancy, which isn't ferroelectricity. Space groups hold within 0.012 Å, and coordinations are Hoppe's effective ones. A cell's framework is the bonds of the cations on Ti's sites, up to 1.3 times each one's mean length. The cell counts as its phase while it keeps most of the ideal framework's bonds, gains few others, and keeps roughly its shape, so it may be tilted, distorted, or rebuilt around a dopant.", "known_errors": ["Against measurements, where the first method is judged by marks that were set beforehand. In these checks alone, a cell with any polar distortion counts as having a 1/ε of 0, since none of the measured crystals is ferroelectric.", "1/ε of rutile, anatase, SnO₂ and GeO₂ at room temperature, in r²SCAN+rVV10, PBEsol and the LDA: 7 values are off by a mean 27%, 31% and 21%, or with signs −23%, −31% and −19% (mark 20%). That misses.", "1/ε of rutile, titanates and BaZrO₃ under 50 K, in r²SCAN+rVV10, PBEsol and the LDA: 6 values are off by a mean 32%, 49% and 31%, or with signs −27%, −49% and −2.7% (mark 20%). That misses.", "1/ε between undoped oxides or their axes, in r²SCAN+rVV10, PBEsol and the LDA: 20 changes are off by 23%, 24% and 26% of their mean size (mark 50%); the sign is right in 20, 20 and 20 of 20 (mark 80%). That passes. Scored again afterwards, with each polar cell's own permittivity: 20 changes are off by 24%, 26% and 26% of their mean size; the sign is right in 20, 19 and 20 of 20.", "1/ε with doping or alloying, in rutile, perovskites and MgO, where Al in rutile has only a sign, in r²SCAN+rVV10, PBEsol and the LDA: 7 changes are off by 132%, 122% and 136% of their mean size (mark 50%); the sign is right in 8, 5 and 7 of 10 (mark 80%). That misses. Scored again afterwards, with each polar cell's own permittivity: 7 changes are off by 62%, 72% and 63% of their mean size; the sign is right in 8, 6 and 7 of 10.", "SrTiO₃'s permittivity between ±1 MV/cm at room temperature, from a fit that is probably extrapolated, and which of two directions in rutile a field lowers more, in r²SCAN+rVV10, PBEsol and the LDA: 1 value is off by 39%, 54% and 17%, or with signs 39%, 54% and 17% (mark 30%); the sign is right in 1, 1 and 1 of 1 (mark 100%). That misses.", "Undoped oxides' soft modes at room temperature, in r²SCAN+rVV10, PBEsol and the LDA: 11 values are off by a mean 17%, 27% and 15%, or with signs −14%, −27% and −9% (mark 15%). That misses.", "Undoped oxides' lattice constants at room temperature, in r²SCAN+rVV10, PBEsol and the LDA: 12 values are off by a mean 0.2%, 0.3% and 1.2%, or with signs −0.2%, −0.3% and −1.2% (mark 0.5%). That passes.", "Undoped oxides' optical permittivity, which for the first method is PBEsol's on its structure, in r²SCAN+rVV10, PBEsol and the LDA: 7 values are off by a mean 15%, 16% and 15%, or with signs 15%, 16% and 15% (mark 10%). That misses.", "Undoped oxides' gaps, mostly optical ones, in HSE06, the dielectric-dependent hybrid, r²SCAN+rVV10, PBEsol and the LDA: 18 values are off by a mean 8%, 6%, 29%, 42% and 40%, or with signs −2.6%, 3.0%, −29%, −42% and −40% (mark 10%); 11 changes are off by 38%, 20%, 38%, 48% and 43% of their mean size (mark 50%); the sign is right in 10, 11, 10, 9 and 10 of 11 (mark 80%). That passes.", "A ferroelectric cell's permittivity is that of one frozen domain. So a dopant or strain that makes it more polar can lower it here, and yet raise it at room temperature, by bringing the Curie point nearer. No such permittivity has a check against measurements.", "A finer k-mesh moved a soft mode's force constant by up to 0.1 eV/Å² in rutile, anatase and SrTiO₃, which is about 3% of a permittivity of 100, and 30% of one of 1,000. Equivalent axes can differ by as much. Four cases were repeated whole on finer meshes, which moved their gaps by under 1%.", "In the first 63 repeats in Quantum ESPRESSO, with other potentials, PBEsol's 1/ε differed by a median 3%. Soft crystals differed more: KTaO₃'s permittivity was about 330 here and 2,500 there, and BaO's 109 and 75.", "A doped cell is one arrangement, and not an average over them. So the arrangement, and the cell's shape, can decide the sign of a change, and of a trend with the share.", "The learned potential slightly favours polar forms. Of the first 135 cells that were searched again from another seed, two ended lower, by 1 and 4 meV per formula unit. "], "static_permittivity_along_a_b_c": {"r²SCAN+rVV10": [50.0, 50.0, 25.6], "PBEsol": [53.7, 53.7, 27.2], "LDA": [45.8, 45.8, 25.4]}, "mean_static_permittivity": {"r²SCAN+rVV10": 41.9, "PBEsol": 44.8, "LDA": 39.0}, "optical_permittivity_along_a_b_c": {"PBEsol on the r²SCAN+rVV10 structure": [6.65, 6.65, 6.15], "PBEsol": [6.63, 6.63, 6.14], "LDA": [6.66, 6.66, 6.14]}, "along b (the most polarisable axis in PBEsol)": {"static_permittivity's_numerical_range": {"r²SCAN+rVV10": [49.3, 50.7], "PBEsol": [52.9, 54.5], "LDA": [45.3, 46.4]}, "permittivity_between_fields_of_±1_MV_per_cm": {"r²SCAN+rVV10": 49.7, "PBEsol": 53.3, "LDA": 45.4}, "polarisation_gained_in_each_field_uC_per_cm2": {"r²SCAN+rVV10": [4.31, 4.31], "PBEsol": [4.63, 4.63], "LDA": [3.94, 3.94]}, "energy_stored_in_each_field_J_per_cm3": {"r²SCAN+rVV10": [2.15, 2.15], "PBEsol": [2.3, 2.3], "LDA": [1.96, 1.96]}}, "soft_mode_along_a_b_c_per_cm": {"r²SCAN+rVV10": [252, 252, 323], "PBEsol": [240, 240, 313], "LDA": [245, 245, 328]}, "its_share_of_the_ions'_permittivity": {"r²SCAN+rVV10": [0.17, 0.17, 0.18], "PBEsol": [0.33, 0.33, 0.23], "LDA": [0.13, 0.13, 0.15]}, "the_cell's_lowest_and_highest_optical_vibration_per_cm": {"PBEsol": [70, 819]}, "gap_eV": {"r²SCAN+rVV10": 2.35, "PBEsol": 1.97, "LDA": 1.94, "HSE06": 3.5, "dielectric-dependent hybrid": 3.35}, "dielectric-dependent_hybrid's_share_of_exact_exchange": 0.154, "space_group": {"r²SCAN+rVV10": "P-4m2", "PBEsol": "P-4m2", "LDA": "P-4m2"}, "a_b_c_A": {"r²SCAN+rVV10": [3.754, 3.754, 9.486], "PBEsol": [3.75, 3.75, 9.516], "LDA": [3.722, 3.722, 9.431]}, "angles_deg": {"r²SCAN+rVV10": [90.0, 90.0, 90.0], "PBEsol": [90.0, 90.0, 90.0], "LDA": [90.0, 90.0, 90.0]}, "volume_per_formula_unit_A3": {"r²SCAN+rVV10": 33.43, "PBEsol": 33.46, "LDA": 32.67}, "mean_polar_shift_of_Ti_along_a_b_c_A": {"r²SCAN+rVV10": [0.0, 0.0, 0.0], "PBEsol": [0.0, 0.0, 0.0], "LDA": [0.0, 0.0, 0.0]}, "what_explains_them_in_r²SCAN+rVV10": {"by_element": {"Ti": {"mean_bond_A": 1.942, "shortest_bond_A": 1.911, "coordination": 5.9, "largest_shift_A": 0.08, "mean_PBEsol_born_charge_along_a_b_c_e": [6.42, 6.42, 5.64]}, "Si": {"mean_bond_A": 1.807, "shortest_bond_A": 1.771, "coordination": 6.0, "largest_shift_A": 0.0, "mean_PBEsol_born_charge_along_a_b_c_e": [4.9, 4.9, 4.42]}, "O": {"largest_shift_A": 0.2, "mean_PBEsol_born_charge_along_a_b_c_e": [-3.16, -3.16, -2.78]}}, "framework's_bonds": {"ideal": 96, "lost": 0, "new": 0}, "valence_edge": {"over_the_mean_potential_at_the_oxygen_cores_eV": 122.55, "elements'_shares": {"O": 0.96}}, "conduction_edge": {"over_the_mean_potential_at_the_oxygen_cores_eV": 124.9, "elements'_shares": {"Ti": 0.98}}}, "changes": {"from": "anatase TiO₂, stress-free", "1000 over the mean static permittivity": {"r²SCAN+rVV10": 2.9, "PBEsol": 3.0, "LDA": 3.2, "methods_agree_on_the_sign": "yes"}, "the permittivity between fields of ±1 MV/cm along the most polarisable axis": {"r²SCAN+rVV10": -7.6, "PBEsol": -9.3, "LDA": -7.7, "methods_agree_on_the_sign": "yes"}, "the gap, in eV": {"r²SCAN+rVV10": -0.2, "PBEsol": -0.17, "LDA": -0.17, "HSE06": -0.19, "dielectric-dependent hybrid": -0.15, "methods_agree_on_the_sign": "yes"}}, "r²SCAN+rVV10_structure": {"cell_A": [[7.509, 0.0, 0.0], [0.0, 7.509, 0.0], [0.0, 0.0, 9.486]], "fractional_positions": {"Ti": "0.0012 0.0000 0.9915; 0.2500 0.2488 0.5085; 0.0021 0.2479 0.2500; 0.9990 0.5000 0.0013; 0.2500 0.7512 0.5085; 0.0021 0.7521 0.2500; 0.2500 0.5000 0.7558; 0.4988 0.0000 0.9915; 0.7500 0.2510 0.4987; 0.4979 0.2479 0.2500; 0.7500 0.0000 0.7442; 0.5010 0.5000 0.0013; 0.7500 0.7490 0.4987; 0.4979 0.7521 0.2500; 0.7500 0.5000 0.7500", "Si": "0.2500 0.0000 0.7500", "O": "0.0040 0.0000 0.2042; 0.2500 0.2404 0.7188; 0.0016 0.2490 0.4597; 0.2500 0.0000 0.9366; 0.2500 0.0000 0.5634; 0.0010 0.2484 0.0403; 0.2500 0.2460 0.2958; 0.0096 0.0000 0.7812; 0.0020 0.5000 0.2087; 0.2500 0.7596 0.7188; 0.0016 0.7510 0.4597; 0.2500 0.5000 0.9617; 0.2500 0.5000 0.5511; 0.0010 0.7516 0.0403; 0.2500 0.7540 0.2958; 0.9992 0.5000 0.7930; 0.4960 0.0000 0.2042; 0.7500 0.2508 0.7070; 0.4984 0.2490 0.4597; 0.7500 0.0000 0.9489; 0.7500 0.0000 0.5383; 0.4990 0.2484 0.0403; 0.7500 0.2480 0.2913; 0.4904 0.0000 0.7812; 0.4980 0.5000 0.2087; 0.7500 0.7492 0.7070; 0.4984 0.7510 0.4597; 0.7500 0.5000 0.9598; 0.7500 0.5000 0.5402; 0.4990 0.7516 0.0403; 0.7500 0.7520 0.2913; 0.5008 0.5000 0.7930"}}, "run_times": ["a search with the learned potential PET-MAD (48 atoms): 202 s on 16 vCPUs (AMD EPYC).", "PBEsol relaxation in VASP, 2 runs (48 atoms): 183 to 227 s each on 32 vCPUs (AMD EPYC).", "PBEsol forces on displaced atoms in VASP, 2 runs (48 atoms): 1,476 to 2,503 s each on 32 vCPUs (AMD EPYC, Intel Xeon).", "r²SCAN+rVV10 relaxation in VASP (48 atoms): 1,544 s on 32 vCPUs (AMD EPYC).", "PBEsol permittivity and Born charges by perturbation theory in VASP, 2 runs (48 atoms): 1,580 to 1,899 s each on 32 vCPUs (AMD EPYC).", "r²SCAN+rVV10 forces on displaced atoms in VASP, 2 runs (48 atoms): 844 to 1,341 s each on 32 vCPUs (AMD EPYC, Intel Xeon).", "r²SCAN+rVV10 relaxation under constant forces in VASP (48 atoms): 880 s on 32 vCPUs (AMD EPYC).", "r²SCAN+rVV10 levels on a fine mesh in VASP (48 atoms): 1,856 s on 32 vCPUs (AMD EPYC).", "PBEsol relaxation under constant forces in VASP (48 atoms): 305 s on 32 vCPUs (AMD EPYC).", "PBEsol levels on a fine mesh in VASP, 2 runs (48 atoms): 498 to 1,011 s each on 32 vCPUs (AMD EPYC, Intel Xeon).", "LDA relaxation in VASP (48 atoms): 204 s on 32 vCPUs (Intel Xeon).", "LDA forces on displaced atoms in VASP (48 atoms): 788 s on 32 vCPUs (AMD EPYC).", "LDA permittivity and Born charges by perturbation theory in VASP (48 atoms): 1,951 s on 32 vCPUs (Intel Xeon).", "LDA relaxation under constant forces in VASP (48 atoms): 220 s on 32 vCPUs (Intel Xeon).", "LDA levels on a fine mesh in VASP (48 atoms): 982 s on 32 vCPUs (AMD EPYC).", "HSE06 single point in VASP (48 atoms): 1,852 s on 32 vCPUs (AMD EPYC).", "dielectric-dependent hybrid single point in VASP (48 atoms): 1,423 s on 32 vCPUs (AMD EPYC)."]}